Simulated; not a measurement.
{"formula": "Cu3AuF8", "space_group": "P-1", "property": "refractive index and optical absorption", "method": {"name": "r²SCAN by independent particles, moved to HSE06's gap, without excitons, local fields, phonons or spin–orbit coupling", "program": "dft", "known_error": "We have no test on magnets, and in our tests on 54 other crystals with direct gaps over 1.2 eV, it missed the refractive index measured below the gap by 3% on average."}, "notes": ["Spin–orbit coupling, which is left out, narrows the band gap by an estimated 0.14 eV, and may move the onsets by as much.", "The onsets share the error of HSE06's gap. In our tests on 44 magnetic insulators of 3d metals, HSE06 missed the measured gap, mostly an edge of absorption, by 0.7 eV on average, and was usually too wide.", "The remaining notes are on the crystal's structure and ground state.", "With spin–orbit coupling a gap in r²SCAN is usually too narrow, so it needn't be nearer the real one than the gap without.", "r²SCAN can choose the wrong magnetic order, or give one to a crystal that really has none."], "caution": "Some of these results are doubtful; see the notes after them.", "values": {"refractive_index_at_long_wavelengths": 1.73, "electronic_permittivity": 3.0, "refractive_index_at_589_nm": 1.82, "refractive_index_at_589_nm_by_polarisation": {"at 45° from a": 1.63, "at 41° from c": 1.86, "along b": 1.95}, "birefringence_at_long_wavelengths": 0.24, "birefringence_at_589_nm": 0.321, "abbe_number": 8.0, "onset_of_direct_absorption_at_1_per_μm_eV": 3.06, "onset_above_band_gap_eV": 0.13, "onset_of_direct_absorption_at_10_per_μm_eV": 3.12, "direct_absorption_at_589_nm_per_μm": 0, "efficiency_of_an_ideal_solar_cell_0.5_μm_thick_by_direct_absorption_percent": 3.8}, "structure": {"cell": {"a": 5.421, "b": 5.345, "c": 6.018, "alpha": 105.42, "beta": 88.33, "gamma": 106.92}, "sites": [["Cu", "1a", 0, 0, 0], ["Cu", "2i", 0.2624, 0.5321, 0.844], ["Au", "1f", -0.5, 0, 0.5], ["F", "2i", 0.164, 0.7741, 0.1053], ["F", "2i", 0.2164, 0.7715, 0.6786], ["F", "2i", 0.3009, 0.2849, 0.5689], ["F", "2i", 0.3062, 0.2942, 0.0273]], "relaxed_in": "r²SCAN", "starting_structure": "a calculated one from the Alexandria database"}, "ground_state": {"method": "r²SCAN", "program": "dft", "energy_above_hull_meV_per_atom": 63, "magnetic_order": "antiferromagnetic"}, "notes_on_the_results": {"notes": ["Every transition is moved up by 1.94 eV, which makes the least direct gap 3.02 eV, as in HSE06. The band gap in HSE06 is 2.93 eV, and without phonons nothing is absorbed between the two.", "The transition across r²SCAN's least direct gap is weak: its Kane energy 2|p|²/m is 0.01 eV, as a mean over polarisations. No transition at that point up to 3.0 eV higher has a mean Kane energy of 1 eV.", "Some polarisation reaches 1 per μm at 3.02 eV, and at 3.24 eV all of them do, a spread of 0.22 eV. The first polarisation lies along b and the last at 35° from a, 87° apart.", "Up to 10 eV, the mean ε₂, smoothed by 0.1 eV, has 5 peaks, of which the lowest in energy and the most prominent are 3.5 at 3.2 eV, 1.2 at 3.7 eV, 2.1 at 5.2 eV and 2.1 at 7.8 eV.", "Sunlight (AM1.5G) offers 2.3 mA/cm² above the band gap of 2.93 eV, of which a film 500 nm thick on a mirror, with no reflection at its front, absorbs 1.6 by direct transitions. With only the radiative loss of a perfect absorber with that gap, a film's efficiency would be 3.8%. That is as uncertain as the absorption near the edge.", "The shift exceeds the gap that it corrects, so the strength of the absorption near the edge is uncertain. Where that absorption is strong, the index is uncertain too, even at long wavelengths. In a magnet one shift for all transitions is crude, and those within an ion's own shell, which colour many such crystals, are missing. If p, d or f levels of Au form a band edge, spin–orbit coupling mixes them, which can brighten a weak or forbidden transition, though not one that parity forbids, and can shrink the spread between polarisations.", "The remaining notes are on the crystal's structure and ground state.", "The crystal's relaxation moved far from the starting structure.", "The ground state's band edges weren't searched for again with spin–orbit coupling, so its gap with that may be too wide.", "Without a U, the gap in r²SCAN of a compound with moments on an open d shell can be several times too narrow."]}, "run_times": {"this_property": ["HSE06 single point with band energies (24 atoms, 24 k-points, bands at 4 k-points, spin-polarised): 56 s on 16 vCPUs (AMD EPYC).", "r²SCAN single point with independent-particle optics (24 atoms, 140 k-points, 202 bands, k·p interpolation between the k-points, spin-polarised): 1.7 min on 16 vCPUs (AMD EPYC).", "r²SCAN single point with independent-particle optics (24 atoms, 140 k-points, 1 k-point for the optics, 31 empty bands, spin-polarised): 70 s on 16 vCPUs (AMD EPYC).", "Together these used 61 vCPU-minutes."]}}